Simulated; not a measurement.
{"formula": "CuMoO4", "space_group": "Cmcm", "property": "refractive index and optical absorption", "method": {"name": "r²SCAN by independent particles, moved to HSE06's gap, without excitons, local fields, phonons or spin–orbit coupling", "program": "dft", "known_error": "We have no test on magnets, and in our tests on 54 other crystals with direct gaps over 1.2 eV, it missed the refractive index measured below the gap by 3% on average."}, "notes": ["The onsets share the error of HSE06's gap. In our tests on nine magnetic oxides of copper, HSE06's gap was always wider than the measured one, by 1.4 eV on average.", "The remaining notes are on the crystal's structure and ground state.", "r²SCAN can choose the wrong magnetic order, or give one to a crystal that really has none."], "caution": "Some of these results are doubtful; see the notes after them.", "structure": {"cell": {"a": 5.631, "b": 9.238, "c": 5.889}, "sites": [["Cu", "4a", 0, 0, 0], ["Mo", "4c", 0, 0.3624, 0.25], ["O", "8f", 0, 0.2532, 0.0155], ["O", "8g", 0.2323, 0.9792, 0.25]], "relaxed_in": "r²SCAN", "starting_structure": "a calculated one from the Open Quantum Materials Database"}, "values": {"refractive_index_at_long_wavelengths": 2.04, "electronic_permittivity": 4.17, "refractive_index_at_589_nm": 2.09, "refractive_index_at_589_nm_by_polarisation": {"along a": 2.07, "along b": 2.04, "along c": 2.15}, "birefringence_at_long_wavelengths": 0.099, "birefringence_at_589_nm": 0.109, "abbe_number": 31, "onset_of_direct_absorption_at_1_per_μm_eV": 3.73, "onset_above_band_gap_eV": 0.06, "onset_of_direct_absorption_at_10_per_μm_eV": 4.42, "direct_absorption_at_589_nm_per_μm": 0, "efficiency_of_an_ideal_solar_cell_0.5_μm_thick_by_direct_absorption_percent": 0.4}, "ground_state": {"method": "r²SCAN", "program": "dft", "energy_above_hull_meV_per_atom": 44, "magnetic_order": "antiferromagnetic"}, "notes_on_the_results": {"notes": ["Every transition is moved up by 2.59 eV, which makes the least direct gap 3.71 eV, as in HSE06. The band gap in HSE06 is 3.67 eV, and without phonons nothing is absorbed between the two.", "The transition across r²SCAN's least direct gap is forbidden or nearly so: its Kane energy 2|p|²/m is under 0.01 eV. No transition at that point up to 3.0 eV higher has a mean Kane energy of 1 eV.", "Some polarisation reaches 1 per μm at 3.71 eV, and at 4.00 eV all of them do, a spread of 0.29 eV. By axis, it is first reached at 3.82 eV along a, 3.75 eV along b and 3.71 eV along c. In between, the strongest absorption falls back to 1.4 per μm, at 3.83 eV.", "Up to 11 eV, the mean ε₂, smoothed by 0.1 eV, has peaks of 1.5 at 4.5 eV, 4.2 at 6.9 eV and 6.8 at 7.9 eV.", "The shift exceeds the gap that it corrects, so the strength of the absorption near the edge is uncertain. Where that absorption is strong, the index is uncertain too, even at long wavelengths. In a magnet one shift for all transitions is crude, and those within an ion's own shell, which colour many such crystals, are missing. Its magnetic order, with its orbitals, has less symmetry than the given structure, and so adds to any difference between polarisations. Domains, or warmth, would average that part out.", "The order of its spins splits polarisations that the given structure makes alike, so the spread of the onsets is unsure, and the birefringence may owe something to that order.", "The remaining notes are on the crystal's structure and ground state.", "Started from a learned potential's guess instead, DFT relaxes the crystal into another form, with space group Cmcm and 13.01 Å³ per atom, which is 9 meV per atom lower.", "The crystal lies 44 meV per atom above another structure of this formula, a measured one (COD 1535336) in space group P-1.", "Without a U, the gap in r²SCAN of a compound with moments on an open d shell can be several times too narrow."]}, "run_times": {"this_property": ["HSE06 single point with band energies (24 atoms, 24 k-points, bands at 5 k-points, spin-polarised): 1.7 min on 16 vCPUs (AMD EPYC).", "r²SCAN single point with independent-particle optics (24 atoms, 144 k-points, 202 bands, k·p interpolation between the k-points, spin-polarised): 2.0 min on 16 vCPUs (AMD EPYC).", "r²SCAN single point with independent-particle optics (24 atoms, 144 k-points, 1 k-point for the optics, 51 empty bands, spin-polarised): 63 s on 16 vCPUs (AMD EPYC).", "Together these used 77 vCPU-minutes."]}}